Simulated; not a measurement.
{"material": "amorphous Hf₀.₈Y₀.₂O₁.₃₈N₀.₃₅ on 4H-SiC", "family": "amorphous insulators on GaN and silicon carbide", "design": {"channel": "4H-SiC", "host": "Hf", "guest": "Y", "share": 0.2, "nitrogen": 0.2}, "what": "one periodic stack of amorphous Hf₀.₈Y₀.₂O₁.₃₈N₀.₃₅ and 4H-SiC(0001), with two interfaces", "formula": "Hf28Y7C120H24N15O56Si120", "method": "Quenched from the melt with the learned potential PET-MAD, and partly relaxed in r²SCAN with the channel's inner planes held. The barriers use this stack's line-up, HSE06 edges for the channel, and dielectric-dependent PBE0 edges for the vibrating glass. The channel is two mirrored halves, whose backs are capped with hydrogen and face each other across a gap.", "check_against_measurements": {"summary": "Barriers for holes were compared with 18 photoemission values from three groups, mostly of simple oxides on GaN. A change of insulator within one group's values was 0.63 eV off, against 1.03 eV for predicting no change, but among the metal oxides alone it was hardly better than predicting no change. Barriers for electrons failed the same check (1.6 eV off, no better than no change), and oxynitrides, the interface's own dipole and the other properties are unchecked.", "properties": {"barrier for holes": {"bar": "missed, with an error in a change of 0.63 eV, where 0.5 was allowed and predicting no change gives 1.03", "least_change_taken_as_resolved": "0.65 eV"}}, "failed": {"barrier for electrons": "an error in a change of 1.63 eV, against a bar of 0.50 and 1.60 for predicting no change"}}, "known_limit": "Against 12 measured cases on GaN and SiC, ten of this method's conduction edges were within about 0.8 eV, as often high as low. MgO's was about 3 eV too low, and that of an oxide of Al and Ti 1.5 eV too high. So a change in the barrier for electrons between insulators was no better than predicting none.", "caveats": ["By our own rule, a cell is partly crystallised if its cations' strongest Bragg peak is over half a perfect crystal's. Glassy ones have 0.15 to 0.4 of it, and some lie between.", "The hybrid's gaps of these glasses can miss those of real films by about 2 eV either way. Silica's is 9.9 eV against a measured 8.9 (Afanas'ev and Stesmans, 2000), and MgO's barriers on GaN are 2.3 eV for holes and 0.1 for electrons, against a measured 1.2 and 2.8 (Supardan and colleagues, 2019)."], "against_photoemission": "This very pair wasn't compared. In the check's HfO₂ on 4H-SiC, the insulator's conduction edge over the channel's valence edge is 0.23 eV above one group's measured value, and the barrier for holes is 0.57 eV above one group's measured value. Nitrogen moves the valence edge, and this design may miss by another amount.", "quench_ps": 13.8, "partly_crystallised": false, "strongest_bragg_peak_of_the_cations": 0.277, "barriers_ev": {"electrons": 0.097, "holes": 1.529}, "r2scan_gap_at_one_k_point_ev": 2.723, "largest_force_left_ev_angstrom": 0.105, "structure_from_learned_potential": {"lattice_angstrom": [[9.228, 5.328, 0.0], [-9.228, 5.328, 0.0], [0.0, 0.0, 43.786]], "sites_fractional": [["Si", 0.002, 0.5008, 0.6261], ["Si", 0.1698, 0.8355, 0.6266], ["Si", 0.0016, 0.0017, 0.6261], ["Si", 0.1693, 0.3353, 0.6257], ["Si", 0.335, 0.6674, 0.6245], ["Si", 0.3358, 0.1693, 0.6256], ["Si", 0.504, 0.5026, 0.6245], ["Si", 0.6691, 0.8341, 0.6253], ["Si", 0.5013, 0.0031, 0.6268], ["Si", 0.672, 0.3375, 0.6284], ["Si", 0.8376, 0.6691, 0.6252], ["Si", 0.8367, 0.1719, 0.6275], ["C", 0.168, 0.6673, 0.6117], ["C", 0.3354, 0.0018, 0.6114], ["C", 0.168, 0.1679, 0.6117], ["C", 0.3358, 0.5013, 0.6112], ["C", 0.5024, 0.8353, 0.612], ["C", 0.5044, 0.3356, 0.6121], ["C", 0.6703, 0.6695, 0.611], ["C", 0.8346, 0.0028, 0.6122], ["C", 0.6693, 0.1698, 0.6127], ["C", 0.8365, 0.5017, 0.612], ["C", 0.0036, 0.8364, 0.6117], ["C", 0.0022, 0.3354, 0.6117], ["Si", 0.1665, 0.6667, 0.5684], ["Si", 0.3337, 0.0003, 0.5686], ["Si", 0.1666, 0.1665, 0.5685], ["Si", 0.3334, 0.4999, 0.5681], ["Si", 0.5005, 0.834, 0.5685], ["Si", 0.5011, 0.3334, 0.5687], ["Si", 0.6674, 0.6673, 0.5681], ["Si", 0.8334, 0.0006, 0.5687], ["Si", 0.6671, 0.1675, 0.5692], ["Si", 0.8337, 0.4998, 0.5687], ["Si", 0.0009, 0.8342, 0.5685], ["Si", 0.9999, 0.3335, 0.5686], ["C", 0.1667, 0.5, 0.5541], ["C", 0.3333, 0.8333, 0.5541], ["C", 0.1667, 1.0, 0.5541], ["C", 0.3333, 0.3333, 0.5541], ["C", 0.5, 0.6667, 0.5541], ["C", 0.5, 0.1667, 0.5541], ["C", 0.6667, 0.5, 0.5541], ["C", 0.8333, 0.8333, 0.5541], ["C", 0.6667, 1.0, 0.5541], ["C", 0.8333, 0.3333, 0.5541], ["C", 0.0, 0.6667, 0.5541], ["C", 0.0, 0.1667, 0.5541], ["Si", 0.1667, 0.5, 0.5109], ["Si", 0.3333, 0.8333, 0.5109], ["Si", 0.1667, 1.0, 0.5109], ["Si", 0.3333, 0.3333, 0.5109], ["Si", 0.5, 0.6667, 0.5109], ["Si", 0.5, 0.1667, 0.5109], ["Si", 0.6667, 0.5, 0.5109], ["Si", 0.8333, 0.8333, 0.5109], ["Si", 0.6667, 1.0, 0.5109], ["Si", 0.8333, 0.3333, 0.5109], ["Si", 0.0, 0.6667, 0.5109], ["Si", 0.0, 0.1667, 0.5109], ["C", 0.1667, 0.6667, 0.4965], ["C", 0.3333, 0.0, 0.4965], ["C", 0.1667, 0.1667, 0.4965], ["C", 0.3333, 0.5, 0.4965], ["C", 0.5, 0.8333, 0.4965], ["C", 0.5, 0.3333, 0.4965], ["C", 0.6667, 0.6667, 0.4965], ["C", 0.8333, 0.0, 0.4965], ["C", 0.6667, 0.1667, 0.4965], ["C", 0.8333, 0.5, 0.4965], ["C", 0.0, 0.8333, 0.4965], ["C", 0.0, 0.3333, 0.4965], ["Si", 0.1667, 0.6667, 0.4533], ["Si", 0.3333, 0.0, 0.4533], ["Si", 0.1667, 0.1667, 0.4533], ["Si", 0.3333, 0.5, 0.4533], ["Si", 0.5, 0.8333, 0.4533], ["Si", 0.5, 0.3333, 0.4533], ["Si", 0.6667, 0.6667, 0.4533], ["Si", 0.8333, 0.0, 0.4533], ["Si", 0.6667, 0.1667, 0.4533], ["Si", 0.8333, 0.5, 0.4533], ["Si", 0.0, 0.8333, 0.4533], ["Si", 0.0, 0.3333, 0.4533], ["C", 1.0, 0.5, 0.4391], ["C", 0.1667, 0.8333, 0.4391], ["C", 0.0, 0.0, 0.4391], ["C", 0.1667, 0.3333, 0.4391], ["C", 0.3333, 0.6667, 0.4391], ["C", 0.3333, 0.1667, 0.4391], ["C", 0.5, 0.5, 0.4391], ["C", 0.6667, 0.8333, 0.4391], ["C", 0.5, 1.0, 0.4391], ["C", 0.6667, 0.3333, 0.4391], ["C", 0.8333, 0.6667, 0.4391], ["C", 0.8333, 0.1667, 0.4391], ["Si", 1.0, 0.5, 0.3959], ["Si", 0.1667, 0.8333, 0.3959], ["Si", 0.0, 0.0, 0.3959], ["Si", 0.1667, 0.3333, 0.3959], ["Si", 0.3333, 0.6667, 0.3959], ["Si", 0.3333, 0.1667, 0.3959], ["Si", 0.5, 0.5, 0.3959], ["Si", 0.6667, 0.8333, 0.3959], ["Si", 0.5, 1.0, 0.3959], ["Si", 0.6667, 0.3333, 0.3959], ["Si", 0.8333, 0.6667, 0.3959], ["Si", 0.8333, 0.1667, 0.3959], ["C", 0.1667, 0.6667, 0.3815], ["C", 0.3333, 0.0, 0.3815], ["C", 0.1667, 0.1667, 0.3815], ["C", 0.3333, 0.5, 0.3815], ["C", 0.5, 0.8333, 0.3815], ["C", 0.5, 0.3333, 0.3815], ["C", 0.6667, 0.6667, 0.3815], ["C", 0.8333, 0.0, 0.3815], ["C", 0.6667, 0.1667, 0.3815], ["C", 0.8333, 0.5, 0.3815], ["C", 0.0, 0.8333, 0.3815], ["C", 0.0, 0.3333, 0.3815], ["H", 0.1667, 0.6667, 0.357], ["H", 0.3333, 0.0, 0.357], ["H", 0.1667, 0.1667, 0.357], ["H", 0.3333, 0.5, 0.357], ["H", 0.5, 0.8333, 0.357], ["H", 0.5, 0.3333, 0.357], ["H", 0.6667, 0.6667, 0.357], ["H", 0.8333, 0.0, 0.357], ["H", 0.6667, 0.1667, 0.357], ["H", 0.8333, 0.5, 0.357], ["H", 0.0, 0.8333, 0.357], ["H", 0.0, 0.3333, 0.357], ["Si", 0.0018, 0.5001, 0.9996], ["Si", 0.1668, 0.8365, 0.9988], ["Si", 0.0003, 0.0054, 0.0], ["Si", 0.1687, 0.3378, 0.0002], ["Si", 0.3345, 0.6699, 0.9989], ["Si", 0.3335, 0.1743, 0.0006], ["Si", 0.5013, 0.5021, 0.001], ["Si", 0.6643, 0.8341, 0.9981], ["Si", 0.5001, 0.0013, 0.0004], ["Si", 0.6654, 0.3332, 0.9994], ["Si", 0.8309, 0.6664, 0.9987], ["Si", 0.8283, 0.1667, 0.0014], ["C", 0.1667, 0.6692, 0.0135], ["C", 0.3331, 0.0035, 0.0133], ["C", 0.1661, 0.1698, 0.0148], ["C", 0.3348, 0.5037, 0.0145], ["C", 0.5008, 0.8352, 0.0139], ["C", 0.5013, 0.3361, 0.015], ["C", 0.6672, 0.6702, 0.0137], ["C", 0.8306, 1.0, 0.0137], ["C", 0.6642, 0.1673, 0.015], ["C", 0.8342, 0.5012, 0.0135], ["C", 0.9993, 0.8352, 0.0133], ["C", 0.9984, 0.333, 0.0144], ["Si", 0.1665, 0.6672, 0.057], ["Si", 0.3331, 0.0004, 0.0571], ["Si", 0.1665, 0.1671, 0.0577], ["Si", 0.3336, 0.5008, 0.0574], ["Si", 0.5004, 0.8334, 0.0572], ["Si", 0.5003, 0.3338, 0.0577], ["Si", 0.6669, 0.6677, 0.0572], ["Si", 0.8325, 0.9995, 0.0573], ["Si", 0.6661, 0.1669, 0.0578], ["Si", 0.8336, 0.5005, 0.057], ["Si", 0.9999, 0.8333, 0.0569], ["Si", 0.9997, 0.3334, 0.0575], ["C", 0.1667, 0.5, 0.0718], ["C", 0.3333, 0.8333, 0.0718], ["C", 0.1667, 1.0, 0.0718], ["C", 0.3333, 0.3333, 0.0718], ["C", 0.5, 0.6667, 0.0718], ["C", 0.5, 0.1667, 0.0718], ["C", 0.6667, 0.5, 0.0718], ["C", 0.8333, 0.8333, 0.0718], ["C", 0.6667, 1.0, 0.0718], ["C", 0.8333, 0.3333, 0.0718], ["C", 0.0, 0.6667, 0.0718], ["C", 0.0, 0.1667, 0.0718], ["Si", 0.1667, 0.5, 0.115], ["Si", 0.3333, 0.8333, 0.115], ["Si", 0.1667, 1.0, 0.115], ["Si", 0.3333, 0.3333, 0.115], ["Si", 0.5, 0.6667, 0.115], ["Si", 0.5, 0.1667, 0.115], ["Si", 0.6667, 0.5, 0.115], ["Si", 0.8333, 0.8333, 0.115], ["Si", 0.6667, 1.0, 0.115], ["Si", 0.8333, 0.3333, 0.115], ["Si", 0.0, 0.6667, 0.115], ["Si", 0.0, 0.1667, 0.115], ["C", 0.1667, 0.6667, 0.1294], ["C", 0.3333, 0.0, 0.1294], ["C", 0.1667, 0.1667, 0.1294], ["C", 0.3333, 0.5, 0.1294], ["C", 0.5, 0.8333, 0.1294], ["C", 0.5, 0.3333, 0.1294], ["C", 0.6667, 0.6667, 0.1294], ["C", 0.8333, 0.0, 0.1294], ["C", 0.6667, 0.1667, 0.1294], ["C", 0.8333, 0.5, 0.1294], ["C", 0.0, 0.8333, 0.1294], ["C", 0.0, 0.3333, 0.1294], ["Si", 0.1667, 0.6667, 0.1725], ["Si", 0.3333, 0.0, 0.1725], ["Si", 0.1667, 0.1667, 0.1725], ["Si", 0.3333, 0.5, 0.1725], ["Si", 0.5, 0.8333, 0.1725], ["Si", 0.5, 0.3333, 0.1725], ["Si", 0.6667, 0.6667, 0.1725], ["Si", 0.8333, 0.0, 0.1725], ["Si", 0.6667, 0.1667, 0.1725], ["Si", 0.8333, 0.5, 0.1725], ["Si", 0.0, 0.8333, 0.1725], ["Si", 0.0, 0.3333, 0.1725], ["C", 1.0, 0.5, 0.1868], ["C", 0.1667, 0.8333, 0.1868], ["C", 0.0, 0.0, 0.1868], ["C", 0.1667, 0.3333, 0.1868], ["C", 0.3333, 0.6667, 0.1868], ["C", 0.3333, 0.1667, 0.1868], ["C", 0.5, 0.5, 0.1868], ["C", 0.6667, 0.8333, 0.1868], ["C", 0.5, 1.0, 0.1868], ["C", 0.6667, 0.3333, 0.1868], ["C", 0.8333, 0.6667, 0.1868], ["C", 0.8333, 0.1667, 0.1868], ["Si", 1.0, 0.5, 0.23], ["Si", 0.1667, 0.8333, 0.23], ["Si", 0.0, 0.0, 0.23], ["Si", 0.1667, 0.3333, 0.23], ["Si", 0.3333, 0.6667, 0.23], ["Si", 0.3333, 0.1667, 0.23], ["Si", 0.5, 0.5, 0.23], ["Si", 0.6667, 0.8333, 0.23], ["Si", 0.5, 1.0, 0.23], ["Si", 0.6667, 0.3333, 0.23], ["Si", 0.8333, 0.6667, 0.23], ["Si", 0.8333, 0.1667, 0.23], ["C", 0.1667, 0.6667, 0.2444], ["C", 0.3333, 0.0, 0.2444], ["C", 0.1667, 0.1667, 0.2444], ["C", 0.3333, 0.5, 0.2444], ["C", 0.5, 0.8333, 0.2444], ["C", 0.5, 0.3333, 0.2444], ["C", 0.6667, 0.6667, 0.2444], ["C", 0.8333, 0.0, 0.2444], ["C", 0.6667, 0.1667, 0.2444], ["C", 0.8333, 0.5, 0.2444], ["C", 0.0, 0.8333, 0.2444], ["C", 0.0, 0.3333, 0.2444], ["H", 0.1667, 0.6667, 0.2689], ["H", 0.3333, 0.0, 0.2689], ["H", 0.1667, 0.1667, 0.2689], ["H", 0.3333, 0.5, 0.2689], ["H", 0.5, 0.8333, 0.2689], ["H", 0.5, 0.3333, 0.2689], ["H", 0.6667, 0.6667, 0.2689], ["H", 0.8333, 0.0, 0.2689], ["H", 0.6667, 0.1667, 0.2689], ["H", 0.8333, 0.5, 0.2689], ["H", 0.0, 0.8333, 0.2689], ["H", 0.0, 0.3333, 0.2689], ["Hf", 0.3172, 0.0183, 0.8034], ["O", 0.9894, 0.0005, 0.664], ["O", 0.0587, 0.434, 0.8201], ["N", 0.1785, 0.8338, 0.6657], ["O", 0.7477, 0.1984, 0.7825], ["Hf", 0.6672, 0.0068, 0.6905], ["O", 0.0219, 0.6841, 0.8386], ["O", 0.1678, 0.8466, 0.9607], ["O", 0.8774, 0.0467, 0.7825], ["Hf", 0.8401, 0.8149, 0.6926], ["O", 0.5982, 0.8593, 0.8904], ["O", 0.5655, 0.4825, 0.8376], ["O", 0.5784, 0.7876, 0.7736], ["O", 0.1481, 0.9848, 0.9055], ["Hf", 0.1714, 0.6676, 0.6912], ["O", 0.8467, 0.0876, 0.9102], ["O", 0.3902, 0.4237, 0.7127], ["O", 0.979, 0.3988, 0.9048], ["O", 0.2888, 0.8833, 0.8401], ["O", 0.7429, 0.8604, 0.8325], ["N", 0.8284, 0.81, 0.904], ["O", 0.5293, 0.8314, 0.716], ["N", 0.6889, 0.3565, 0.6676], ["Hf", 0.8441, 0.3687, 0.7], ["O", 0.2024, 0.5929, 0.8716], ["O", 0.8142, 0.1593, 0.9631], ["O", 0.4709, 0.9746, 0.7794], ["O", 0.007, 0.502, 0.6647], ["Y", 0.9837, 0.2955, 0.777], ["Hf", 0.4823, 0.9368, 0.8682], ["Hf", 0.0675, 0.7489, 0.7513], ["Hf", 0.9955, 0.2657, 0.9351], ["O", 0.5067, 0.0031, 0.9625], ["Hf", 0.0129, 0.0171, 0.7553], ["O", 0.0069, 0.4886, 0.9617], ["Hf", 0.2001, 0.161, 0.8713], ["O", 0.5065, 0.5018, 0.9633], ["O", 0.6681, 0.497, 0.9046], ["Hf", 0.3278, 0.2809, 0.745], ["N", 0.2592, 0.8498, 0.726], ["Hf", 0.9869, 0.8494, 0.9366], ["N", 0.5002, 0.0023, 0.6662], ["Hf", 0.6381, 0.6418, 0.7604], ["O", 0.6253, 0.0543, 0.8368], ["O", 0.1655, 0.2349, 0.776], ["Hf", 0.0836, 0.3696, 0.8637], ["O", 0.332, 0.6588, 0.6627], ["Hf", 0.6521, 0.0073, 0.9306], ["N", 0.7113, 0.4107, 0.7319], ["Hf", 0.6708, 0.9789, 0.7998], ["Hf", 0.1998, 0.6555, 0.8265], ["O", 0.3045, 0.8507, 0.8995], ["N", 0.6548, 0.65, 0.7148], ["O", 0.4436, 0.5605, 0.9103], ["O", 0.8304, 0.6893, 0.7755], ["Hf", 0.6084, 0.2215, 0.7537], ["Hf", 0.0214, 0.1898, 0.6918], ["O", 0.6659, 0.327, 0.9627], ["Hf", 0.3879, 0.3491, 0.8152], ["O", 0.9868, 0.3076, 0.7246], ["O", 0.4544, 0.4671, 0.7736], ["Hf", 0.1202, 0.8196, 0.8756], ["Hf", 0.3406, 0.3609, 0.9336], ["O", 0.6841, 0.1542, 0.72], ["O", 0.337, 0.1687, 0.663], ["O", 0.3356, 0.6777, 0.9622], ["O", 0.0175, 0.6861, 0.9102], ["O", 0.3366, 0.194, 0.9632], ["N", 0.5706, 0.1038, 0.9003], ["Y", 0.5618, 0.3069, 0.8741], ["O", 0.4303, 0.2134, 0.7789], ["N", 0.8448, 0.1797, 0.6673], ["O", 0.9867, 0.1525, 0.8569], ["N", 0.3496, 0.165, 0.8379], ["O", 0.1659, 0.3312, 0.663], ["O", 0.8537, 0.9967, 0.7157], ["Y", 0.3666, 0.0541, 0.9303], ["N", 0.3768, 0.242, 0.9011], ["Y", 0.475, 0.6102, 0.8618], ["O", 0.5105, 0.5136, 0.662], ["Hf", 0.5787, 0.4112, 0.697], ["O", 0.4398, 0.1979, 0.72], ["N", 0.8225, 0.6658, 0.9592], ["Hf", 0.8301, 0.9548, 0.874], ["O", 0.0404, 0.945, 0.8547], ["O", 0.8401, 0.6795, 0.6622], ["N", 0.1735, 0.3423, 0.9614], ["O", 0.1518, 0.2865, 0.9032], ["Hf", 0.4603, 0.6284, 0.695], ["Hf", 0.3861, 0.7864, 0.7508], ["O", 0.148, 0.1394, 0.7214], ["Y", 0.9121, 0.7946, 0.8186], ["N", 0.2728, 0.3816, 0.8474], ["Hf", 0.3382, 0.0121, 0.6885], ["O", 0.6574, 0.8333, 0.9592], ["O", 0.2897, 0.6064, 0.7222], ["O", 0.1983, 0.6929, 0.7799], ["N", 0.1143, 0.9299, 0.7832], ["O", 0.981, 0.8461, 0.7264], ["Hf", 0.6552, 0.6585, 0.9299], ["O", 0.6684, 0.8297, 0.6643], ["Y", 0.8266, 0.4748, 0.9317], ["Y", 0.194, 0.636, 0.9255], ["O", 0.0001, 0.5798, 0.7211], ["O", 0.4191, 0.7405, 0.8326], ["O", 0.9991, 0.0106, 0.9625]]}, "structure_after_r2scan": {"lattice_angstrom": [[9.228, 5.328, 0.0], [-9.228, 5.328, 0.0], [0.0, 0.0, 43.786]], "sites_fractional": [["Si", 0.9988, 0.4958, 0.6258], ["Si", 0.1662, 0.8304, 0.6266], ["Si", 0.9984, 0.9968, 0.6259], ["Si", 0.1661, 0.3307, 0.6258], ["Si", 0.3325, 0.6631, 0.6247], ["Si", 0.3347, 0.1665, 0.6261], ["Si", 0.5005, 0.4979, 0.6246], ["Si", 0.6661, 0.8294, 0.6252], ["Si", 0.4987, 0.9988, 0.6271], ["Si", 0.6695, 0.3334, 0.6281], ["Si", 0.835, 0.6648, 0.6247], ["Si", 0.8332, 0.1668, 0.6276], ["C", 0.1658, 0.6634, 0.6118], ["C", 0.3329, 0.9985, 0.6118], ["C", 0.1663, 0.1642, 0.6121], ["C", 0.3331, 0.4973, 0.6113], ["C", 0.4998, 0.8314, 0.6121], ["C", 0.502, 0.3322, 0.612], ["C", 0.6671, 0.6649, 0.611], ["C", 0.8321, 0.9987, 0.6122], ["C", 0.6667, 0.1658, 0.6127], ["C", 0.8343, 0.498, 0.6117], ["C", 0.0011, 0.8326, 0.6115], ["C", 0.9996, 0.3311, 0.6118], ["Si", 0.1662, 0.6659, 0.5685], ["Si", 0.3333, 0.9998, 0.5687], ["Si", 0.1665, 0.1659, 0.5687], ["Si", 0.3329, 0.4992, 0.5682], ["Si", 0.5001, 0.8333, 0.5686], ["Si", 0.5007, 0.3328, 0.5687], ["Si", 0.6668, 0.6665, 0.5681], ["Si", 0.8329, 0.0, 0.5687], ["Si", 0.6667, 0.1667, 0.5692], ["Si", 0.8333, 0.4991, 0.5686], ["Si", 0.0007, 0.8336, 0.5684], ["Si", 0.9994, 0.3327, 0.5686], ["C", 0.1667, 0.5, 0.5541], ["C", 0.3333, 0.8333, 0.5541], ["C", 0.1667, 1.0, 0.5541], ["C", 0.3333, 0.3333, 0.5541], ["C", 0.5, 0.6667, 0.5541], ["C", 0.5, 0.1667, 0.5541], ["C", 0.6667, 0.5, 0.5541], ["C", 0.8333, 0.8333, 0.5541], ["C", 0.6667, 1.0, 0.5541], ["C", 0.8333, 0.3333, 0.5541], ["C", 0.0, 0.6667, 0.5541], ["C", 0.0, 0.1667, 0.5541], ["Si", 0.1667, 0.5, 0.5109], ["Si", 0.3333, 0.8333, 0.5109], ["Si", 0.1667, 1.0, 0.5109], ["Si", 0.3333, 0.3333, 0.5109], ["Si", 0.5, 0.6667, 0.5109], ["Si", 0.5, 0.1667, 0.5109], ["Si", 0.6667, 0.5, 0.5109], ["Si", 0.8333, 0.8333, 0.5109], ["Si", 0.6667, 1.0, 0.5109], ["Si", 0.8333, 0.3333, 0.5109], ["Si", 0.0, 0.6667, 0.5109], ["Si", 0.0, 0.1667, 0.5109], ["C", 0.1667, 0.6667, 0.4965], ["C", 0.3333, 0.0, 0.4965], ["C", 0.1667, 0.1667, 0.4965], ["C", 0.3333, 0.5, 0.4965], ["C", 0.5, 0.8333, 0.4965], ["C", 0.5, 0.3333, 0.4965], ["C", 0.6667, 0.6667, 0.4965], ["C", 0.8333, 0.0, 0.4965], ["C", 0.6667, 0.1667, 0.4965], ["C", 0.8333, 0.5, 0.4965], ["C", 0.0, 0.8333, 0.4965], ["C", 0.0, 0.3333, 0.4965], ["Si", 0.1667, 0.6667, 0.4533], ["Si", 0.3333, 0.0, 0.4533], ["Si", 0.1667, 0.1667, 0.4533], ["Si", 0.3333, 0.5, 0.4533], ["Si", 0.5, 0.8333, 0.4533], ["Si", 0.5, 0.3333, 0.4533], ["Si", 0.6667, 0.6667, 0.4533], ["Si", 0.8333, 0.0, 0.4533], ["Si", 0.6667, 0.1667, 0.4533], ["Si", 0.8333, 0.5, 0.4533], ["Si", 0.0, 0.8333, 0.4533], ["Si", 0.0, 0.3333, 0.4533], ["C", 1.0, 0.5, 0.4391], ["C", 0.1667, 0.8333, 0.4391], ["C", 0.0, 0.0, 0.4391], ["C", 0.1667, 0.3333, 0.4391], ["C", 0.3333, 0.6667, 0.4391], ["C", 0.3333, 0.1667, 0.4391], ["C", 0.5, 0.5, 0.4391], ["C", 0.6667, 0.8333, 0.4391], ["C", 0.5, 1.0, 0.4391], ["C", 0.6667, 0.3333, 0.4391], ["C", 0.8333, 0.6667, 0.4391], ["C", 0.8333, 0.1667, 0.4391], ["Si", 1.0, 0.5, 0.3959], ["Si", 0.1667, 0.8333, 0.3959], ["Si", 0.0, 0.0, 0.3959], ["Si", 0.1667, 0.3333, 0.3959], ["Si", 0.3333, 0.6667, 0.3959], ["Si", 0.3333, 0.1667, 0.3959], ["Si", 0.5, 0.5, 0.3959], ["Si", 0.6667, 0.8333, 0.3959], ["Si", 0.5, 1.0, 0.3959], ["Si", 0.6667, 0.3333, 0.3959], ["Si", 0.8333, 0.6667, 0.3959], ["Si", 0.8333, 0.1667, 0.3959], ["C", 0.1667, 0.6667, 0.3815], ["C", 0.3333, 0.0, 0.3815], ["C", 0.1667, 0.1667, 0.3815], ["C", 0.3333, 0.5, 0.3815], ["C", 0.5, 0.8333, 0.3815], ["C", 0.5, 0.3333, 0.3815], ["C", 0.6667, 0.6667, 0.3815], ["C", 0.8333, 0.0, 0.3815], ["C", 0.6667, 0.1667, 0.3815], ["C", 0.8333, 0.5, 0.3815], ["C", 0.0, 0.8333, 0.3815], ["C", 0.0, 0.3333, 0.3815], ["H", 0.1667, 0.6667, 0.357], ["H", 0.3333, 0.0, 0.357], ["H", 0.1667, 0.1667, 0.357], ["H", 0.3333, 0.5, 0.357], ["H", 0.5, 0.8333, 0.357], ["H", 0.5, 0.3333, 0.357], ["H", 0.6667, 0.6667, 0.357], ["H", 0.8333, 0.0, 0.357], ["H", 0.6667, 0.1667, 0.357], ["H", 0.8333, 0.5, 0.357], ["H", 0.0, 0.8333, 0.357], ["H", 0.0, 0.3333, 0.357], ["Si", 0.0029, 0.5028, 0.0002], ["Si", 0.1658, 0.8367, 0.9991], ["Si", 0.9997, 0.004, 0.9989], ["Si", 0.1693, 0.3382, 0.9994], ["Si", 0.3343, 0.6701, 0.9993], ["Si", 0.3336, 0.1717, 0.001], ["Si", 0.5003, 0.5002, 0.0009], ["Si", 0.6636, 0.8319, 0.9988], ["Si", 0.5, 0.0006, 0.0014], ["Si", 0.6653, 0.3321, 0.9999], ["Si", 0.8299, 0.665, 0.9982], ["Si", 0.8287, 0.1664, 0.0012], ["C", 0.1676, 0.6707, 0.014], ["C", 0.3329, 0.0023, 0.0138], ["C", 0.1652, 0.1685, 0.0141], ["C", 0.3345, 0.5032, 0.0143], ["C", 0.5009, 0.8345, 0.0144], ["C", 0.5007, 0.3349, 0.015], ["C", 0.6663, 0.6682, 0.0137], ["C", 0.8314, 0.9995, 0.0133], ["C", 0.665, 0.1668, 0.0152], ["C", 0.8338, 0.5011, 0.0137], ["C", 0.9979, 0.8349, 0.0129], ["C", 0.999, 0.3335, 0.0139], ["Si", 0.1668, 0.6676, 0.0572], ["Si", 0.333, 0.0001, 0.0574], ["Si", 0.1661, 0.1669, 0.0573], ["Si", 0.3334, 0.5005, 0.0573], ["Si", 0.5003, 0.8331, 0.0574], ["Si", 0.5002, 0.3336, 0.0577], ["Si", 0.6667, 0.6672, 0.0572], ["Si", 0.8328, 0.9993, 0.0571], ["Si", 0.6664, 0.1668, 0.0579], ["Si", 0.8334, 0.5005, 0.057], ["Si", 0.9994, 0.8333, 0.0568], ["Si", 0.9998, 0.3332, 0.0573], ["C", 0.1667, 0.5, 0.0718], ["C", 0.3333, 0.8333, 0.0718], ["C", 0.1667, 1.0, 0.0718], ["C", 0.3333, 0.3333, 0.0718], ["C", 0.5, 0.6667, 0.0718], ["C", 0.5, 0.1667, 0.0718], ["C", 0.6667, 0.5, 0.0718], ["C", 0.8333, 0.8333, 0.0718], ["C", 0.6667, 1.0, 0.0718], ["C", 0.8333, 0.3333, 0.0718], ["C", 0.0, 0.6667, 0.0718], ["C", 0.0, 0.1667, 0.0718], ["Si", 0.1667, 0.5, 0.115], ["Si", 0.3333, 0.8333, 0.115], ["Si", 0.1667, 1.0, 0.115], ["Si", 0.3333, 0.3333, 0.115], ["Si", 0.5, 0.6667, 0.115], ["Si", 0.5, 0.1667, 0.115], ["Si", 0.6667, 0.5, 0.115], ["Si", 0.8333, 0.8333, 0.115], ["Si", 0.6667, 1.0, 0.115], ["Si", 0.8333, 0.3333, 0.115], ["Si", 0.0, 0.6667, 0.115], ["Si", 0.0, 0.1667, 0.115], ["C", 0.1667, 0.6667, 0.1294], ["C", 0.3333, 0.0, 0.1294], ["C", 0.1667, 0.1667, 0.1294], ["C", 0.3333, 0.5, 0.1294], ["C", 0.5, 0.8333, 0.1294], ["C", 0.5, 0.3333, 0.1294], ["C", 0.6667, 0.6667, 0.1294], ["C", 0.8333, 0.0, 0.1294], ["C", 0.6667, 0.1667, 0.1294], ["C", 0.8333, 0.5, 0.1294], ["C", 0.0, 0.8333, 0.1294], ["C", 0.0, 0.3333, 0.1294], ["Si", 0.1667, 0.6667, 0.1725], ["Si", 0.3333, 0.0, 0.1725], ["Si", 0.1667, 0.1667, 0.1725], ["Si", 0.3333, 0.5, 0.1725], ["Si", 0.5, 0.8333, 0.1725], ["Si", 0.5, 0.3333, 0.1725], ["Si", 0.6667, 0.6667, 0.1725], ["Si", 0.8333, 0.0, 0.1725], ["Si", 0.6667, 0.1667, 0.1725], ["Si", 0.8333, 0.5, 0.1725], ["Si", 0.0, 0.8333, 0.1725], ["Si", 0.0, 0.3333, 0.1725], ["C", 1.0, 0.5, 0.1868], ["C", 0.1667, 0.8333, 0.1868], ["C", 0.0, 0.0, 0.1868], ["C", 0.1667, 0.3333, 0.1868], ["C", 0.3333, 0.6667, 0.1868], ["C", 0.3333, 0.1667, 0.1868], ["C", 0.5, 0.5, 0.1868], ["C", 0.6667, 0.8333, 0.1868], ["C", 0.5, 1.0, 0.1868], ["C", 0.6667, 0.3333, 0.1868], ["C", 0.8333, 0.6667, 0.1868], ["C", 0.8333, 0.1667, 0.1868], ["Si", 1.0, 0.5, 0.23], ["Si", 0.1667, 0.8333, 0.23], ["Si", 0.0, 0.0, 0.23], ["Si", 0.1667, 0.3333, 0.23], ["Si", 0.3333, 0.6667, 0.23], ["Si", 0.3333, 0.1667, 0.23], ["Si", 0.5, 0.5, 0.23], ["Si", 0.6667, 0.8333, 0.23], ["Si", 0.5, 1.0, 0.23], ["Si", 0.6667, 0.3333, 0.23], ["Si", 0.8333, 0.6667, 0.23], ["Si", 0.8333, 0.1667, 0.23], ["C", 0.1667, 0.6667, 0.2444], ["C", 0.3333, 0.0, 0.2444], ["C", 0.1667, 0.1667, 0.2444], ["C", 0.3333, 0.5, 0.2444], ["C", 0.5, 0.8333, 0.2444], ["C", 0.5, 0.3333, 0.2444], ["C", 0.6667, 0.6667, 0.2444], ["C", 0.8333, 0.0, 0.2444], ["C", 0.6667, 0.1667, 0.2444], ["C", 0.8333, 0.5, 0.2444], ["C", 0.0, 0.8333, 0.2444], ["C", 0.0, 0.3333, 0.2444], ["H", 0.1667, 0.6667, 0.2689], ["H", 0.3333, 0.0, 0.2689], ["H", 0.1667, 0.1667, 0.2689], ["H", 0.3333, 0.5, 0.2689], ["H", 0.5, 0.8333, 0.2689], ["H", 0.5, 0.3333, 0.2689], ["H", 0.6667, 0.6667, 0.2689], ["H", 0.8333, 0.0, 0.2689], ["H", 0.6667, 0.1667, 0.2689], ["H", 0.8333, 0.5, 0.2689], ["H", 0.0, 0.8333, 0.2689], ["H", 0.0, 0.3333, 0.2689], ["Hf", 0.2951, 0.9854, 0.8073], ["O", 0.9846, 0.9924, 0.6638], ["O", 0.0464, 0.3951, 0.8207], ["N", 0.1712, 0.8245, 0.6658], ["O", 0.7259, 0.1695, 0.7842], ["Hf", 0.6587, 0.9933, 0.691], ["O", 0.0198, 0.6515, 0.8401], ["O", 0.1645, 0.8521, 0.9613], ["O", 0.8616, 0.0224, 0.7816], ["Hf", 0.8287, 0.8009, 0.692], ["O", 0.5787, 0.8338, 0.8938], ["O", 0.5689, 0.4657, 0.8399], ["O", 0.5813, 0.7632, 0.7714], ["O", 0.1458, 0.9589, 0.9027], ["Hf", 0.1628, 0.6553, 0.6908], ["O", 0.8298, 0.0686, 0.9088], ["O", 0.3772, 0.4054, 0.7139], ["O", 0.9856, 0.3724, 0.9064], ["O", 0.3012, 0.8444, 0.8404], ["O", 0.7428, 0.819, 0.8316], ["N", 0.8253, 0.8017, 0.9018], ["O", 0.5166, 0.8153, 0.7161], ["N", 0.6831, 0.3473, 0.6676], ["Hf", 0.8359, 0.3556, 0.6998], ["O", 0.2123, 0.5558, 0.87], ["O", 0.8154, 0.1544, 0.9627], ["O", 0.4544, 0.9401, 0.783], ["O", 0.9999, 0.4919, 0.6642], ["Y", 0.9635, 0.2684, 0.7763], ["Hf", 0.4844, 0.9292, 0.8711], ["Hf", 0.0503, 0.7264, 0.7515], ["Hf", 0.9965, 0.2264, 0.934], ["O", 0.5058, 0.0004, 0.9636], ["Hf", 0.0014, 0.9978, 0.7544], ["O", 0.013, 0.504, 0.9628], ["Hf", 0.209, 0.1335, 0.8701], ["O", 0.505, 0.4964, 0.9632], ["O", 0.6659, 0.4867, 0.9067], ["Hf", 0.3137, 0.2585, 0.7457], ["N", 0.2507, 0.8328, 0.7261], ["Hf", 0.984, 0.8381, 0.9346], ["N", 0.4946, 0.9941, 0.6666], ["Hf", 0.6393, 0.6153, 0.76], ["O", 0.6547, 0.0027, 0.8423], ["O", 0.1431, 0.2118, 0.7736], ["Hf", 0.0812, 0.3323, 0.8631], ["O", 0.3271, 0.6513, 0.663], ["Hf", 0.6483, 0.9929, 0.9333], ["N", 0.6956, 0.3908, 0.7326], ["Hf", 0.6587, 0.946, 0.7986], ["Hf", 0.192, 0.6173, 0.8241], ["O", 0.3063, 0.8232, 0.9008], ["N", 0.6447, 0.631, 0.7144], ["O", 0.4331, 0.5414, 0.9103], ["O", 0.832, 0.6577, 0.7763], ["Hf", 0.5938, 0.2012, 0.7543], ["Hf", 0.0159, 0.1774, 0.6914], ["O", 0.6664, 0.3236, 0.9632], ["Hf", 0.4048, 0.3268, 0.8161], ["O", 0.9757, 0.2911, 0.7244], ["O", 0.4575, 0.44, 0.7742], ["Hf", 0.1306, 0.7915, 0.8751], ["Hf", 0.3423, 0.3459, 0.9337], ["O", 0.6742, 0.1373, 0.7212], ["O", 0.3431, 0.1682, 0.6637], ["O", 0.3377, 0.6793, 0.9626], ["O", 0.0178, 0.6685, 0.9106], ["O", 0.3361, 0.185, 0.9636], ["N", 0.5667, 0.0913, 0.9012], ["Y", 0.5677, 0.2956, 0.8762], ["O", 0.4055, 0.1769, 0.7798], ["N", 0.8368, 0.1689, 0.6676], ["O", 0.9865, 0.108, 0.8577], ["N", 0.3831, 0.1503, 0.84], ["O", 0.1595, 0.3231, 0.6632], ["O", 0.844, 0.9833, 0.715], ["Y", 0.3577, 0.0351, 0.9315], ["N", 0.3774, 0.2225, 0.902], ["Y", 0.4512, 0.5781, 0.8603], ["O", 0.5007, 0.501, 0.6622], ["Hf", 0.5613, 0.3886, 0.6965], ["O", 0.4287, 0.1783, 0.721], ["N", 0.8207, 0.6625, 0.9584], ["Hf", 0.797, 0.9336, 0.872], ["O", 0.1118, 0.9347, 0.8447], ["O", 0.8365, 0.6719, 0.6617], ["N", 0.1748, 0.3427, 0.9603], ["O", 0.1501, 0.2508, 0.9029], ["Hf", 0.4481, 0.6106, 0.6956], ["Hf", 0.3716, 0.7645, 0.751], ["O", 0.1391, 0.1176, 0.7201], ["Y", 0.9154, 0.7708, 0.8194], ["N", 0.2672, 0.3396, 0.8462], ["Hf", 0.3298, 0.9995, 0.6886], ["O", 0.6566, 0.8285, 0.9598], ["O", 0.2768, 0.5874, 0.7222], ["O", 0.1746, 0.6619, 0.7789], ["N", 0.102, 0.9098, 0.7818], ["O", 0.9645, 0.8244, 0.7261], ["Hf", 0.6503, 0.6474, 0.9287], ["O", 0.6638, 0.8221, 0.6641], ["Y", 0.8314, 0.4651, 0.9328], ["Y", 0.194, 0.598, 0.9261], ["O", 0.9881, 0.5628, 0.72], ["O", 0.3978, 0.671, 0.8223], ["O", 0.9969, 0.0088, 0.9603]]}, "definitions": "The barrier for holes is the channel's valence edge less the insulator's, and that for electrons is the insulator's conduction edge less the channel's. By our own rule, the glass's valence edge passes over one filled level for every 20 anions, which in oxides usually puts it 0.2 to 0.7 eV under the highest, and with nitrogen can put it further. Its conduction edge passes over up to as many empty levels that are spread over fewer than ten atoms.", "run_times": ["r²SCAN and HSE06 on the channel's crystal (8 atoms): 8 s on 16 vCPUs (Intel Xeon).", "melt, quench and vibrations of the glass with PET-MAD, 6 runs (101 atoms): 1,137 to 1,659 s each on 4 vCPUs (AMD EPYC, Intel Xeon).", "r²SCAN relaxation of the glass in the DFT code, 6 runs (101 atoms): 248 to 1,466 s each on 16 vCPUs (Intel Xeon).", "levels of the glass in the DFT code, once with HSE06 and twice with dielectric-dependent PBE0, 6 runs (101 atoms): 626 to 1,851 s each on 16 vCPUs (Intel Xeon).", "melt and quench of the insulator on the channel with PET-MAD, 10 runs (274 atoms): 930 to 1,544 s each on 16 vCPUs (AMD EPYC, Intel Xeon).", "r²SCAN relaxation of the stack in the DFT code, 10 runs (370 atoms): 264 to 999 s each on 16 vCPUs (Intel Xeon)."]}